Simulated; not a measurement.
{"formula": "LiCuVO4", "space_group": "Imma", "property": "relaxed structure and ground state", "method": {"name": "BLYP", "program": "dft", "in_general": "The crystal is relaxed with density functional theory in a plane-wave PAW code, using BLYP, a GGA functional, with spin. DFT starts from a learned potential's guess (PET-MAD or PET-OMat) where that lies near the starting structure, and from the starting structure too where the guess goes far. A few collinear magnetic orders are tried wherever a moment survives, and the relaxation keeps the starting symmetry unless such an order lowers it. All this is at 0 K, for perfectly ordered crystals, without zero-point energy, spin–orbit coupling, a Hubbard U or long-range dispersion forces."}, "caution": "Some of these results are doubtful; see the notes after them.", "values": {"volume_Å3_per_atom": 12.74, "density_g_per_cm3": 3.45, "formation_energy_eV_per_atom": -1.968, "band_gap_eV": 0.66, "least_direct_gap_eV": 0.7, "magnetic_order": "antiferromagnetic", "net_spin_moment_μB_per_formula_unit": 0.0, "largest_atomic_spin_moment_μB": 0.55}, "structure": {"cell": {"a": 5.559, "b": 5.609, "c": 11.439}, "sites": [["Li", "4c", 0.25, 0.25, 0.25], ["Cu", "4a", 0, 0, 0], ["V", "4e", 0, 0.25, 0.6245], ["O", "8h", 0, 0.0025, 0.7076], ["O", "8i", 0.2353, 0.25, -0.0311]], "relaxed_in": "BLYP", "starting_structure": "a measured one from the Crystallography Open Database", "before_relaxation": {"space_group": "Imma", "cell": {"a": 5.662, "b": 5.809, "c": 8.758}, "sites": [["Li", "4c", 0.25, 0.25, 0.25], ["Cu", "4a", 0, 0, 0], ["V", "4e", 0, 0.25, 0.614], ["O", "8h", 0, 0.0164, 0.7252], ["O", "8i", 0.2352, 0.25, 0.0007]]}}, "measured": ["The calculation began from the structure of COD 1000251 (Acta Crystallographica C 45, 1205, 1989)."], "notes_on_the_results": {"notes": ["Relaxed LiCuVO₄: space group Imma, 14 atoms in the primitive cell, 12.74 Å³ per atom, 3.45 g/cm³", "Neighbours: Li has 4 O at 2.04 Å [LiO₄ square]. Cu has 4 O at 1.95 Å [CuO₄ square, angles 84 to 96°]. V has 4 O (2 at 1.68 and 2 at 1.82 Å) [VO₄ tetrahedron]. O1 has 1 V at 1.68 Å and 2 Li at 2.04 Å. O2 has 1 V at 1.82 Å and 2 Cu at 1.95 Å. The shortest Li–Li distance is 2.78 Å, Cu–Cu 2.80 Å, Cu–V 3.42 Å, Li–V 3.44 Å, Li–Cu 3.48 Å and V–V 4.00 Å.", "DFT ends in this structure from a learned potential's guess, which lay near the starting structure.", "Formation energy: −1.968 eV per atom, from bcc Li (space group Im-3m), fcc Cu (space group Fm-3m), bcc V (space group Im-3m) and O₂ molecules.", "Magnetism: antiferromagnetic, with no net moment. Spins are opposed in half of the Cu–Cu pairs at 2.80 Å. The spins form (011) layers 2.5 Å apart, two up and two down. The moments within atomic spheres, whose radii are about 0.4 of each atom's shortest bond and so grow with it, are Cu ±0.55; O2 ±0.13 and 0.00 μB.", "This is the lowest state found from 14 collinear starts. On the structure relaxed from parallel spins, rougher runs with fewer k-points give the states these energies in meV per Cu, by the share of Cu–Cu pairs that are opposed: this order (half at 2.80 Å, none at 5.55 Å, all at 5.59 Å and half at 6.42 Å), −16.5; half at 2.80 Å, all at 5.55 Å, all at 5.59 Å and half at 6.42 Å, −16.1; all at 2.80 Å, all at 5.55 Å, none at 5.59 Å and half at 6.42 Å, −11.2; all at 2.80 Å, none at 5.55 Å, none at 5.59 Å and all at 6.42 Å, −11.0; parallel, 0. With each relaxed and with the full k-points, this state lies 18.4 meV per Cu below parallel spins. The list leaves out further states, from −10.6 up.", "This order shifts atoms by up to 0.01 Å, which is averaged out in the structure above.", "Band gap (BLYP): 0.66 eV, indirect. The least direct gap is 0.70 eV. That is in the zone of the magnetic cell, which is twice as large as the crystal's primitive cell and folds its bands."]}, "run_times": {"this_calculation": ["BLYP single point, 14 runs: from 7 s (14 atoms, 75 k-points, light settings) to 26 s (28 atoms, 48 k-points, spin-polarised, light settings) on 4 vCPUs (AMD EPYC), summing to 3.4 min.", "BLYP single point, 8 runs (28 atoms, spin-polarised): from 6 s (64 k-points, light settings) to 25 s (128 k-points) on 16 vCPUs, summing to 1.8 min.", "BLYP relaxation, 4 runs (spin-polarised): from 7 s (14 atoms, 120 k-points, 2 steps) to 48 s (28 atoms, 64 k-points, 7 steps) on 16 vCPUs, summing to 85 s.", "BLYP single point with band energies, 3 runs (28 atoms, 128 k-points, spin-polarised): from 24 s (bands at 10 k-points) to 77 s (bands at 141 k-points) on 16 vCPUs (AMD EPYC), summing to 2.4 min.", "Together these used 1.7 vCPU-hours."]}}